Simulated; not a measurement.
{"fragment": "NiCp2", "formula": "NiC10H10", "covered_by": "CH3*, 10 in the cell, or 6.4 a nm²", "abbreviations": {"Cp": "cyclopentadienyl, C5H5"}, "face": "δ-Ni₂Si(100)", "about": "Part of a network of reactions for the thermal atomic layer deposition of Ni2Si on itself. The slab was cut from the crystal at rev-vdW-DF2's lattice (a = 5.016, b = 3.715, c = 7.040 Å), and is 6.9 Å thick, with its lowest 44% of atoms held and Ni outermost. In rev-vdW-DF2 it had the lowest surface energy, by only 1 to 3%, of 57 endings of 9 low-index faces that aren't polar, each in its smallest cell, at chemical potentials midway between those of the film's equilibria with its two neighbouring solids. In rev-vdW-DF2's tests of this slab with Cl, CO and an adatom, a finer k-mesh than the energies' moved an energy of adsorption by up to 0.007 eV (0.5%), a wider cell (where the site was the same) by 0.009 eV (0.7%), and more held layers by 0.07 eV (5.0%), where the percentages are of those energies' mean size. The film is taken to be this form of the crystal, though it may grow in another, or be amorphous.", "method": "Plane-wave PAW DFT in our DFT code. rev-vdW-DF2 made the structures and vibrations, from starts that learned potentials proposed, and r²SCAN+rVV10, optB88-vdW and RPBE are single points on those structures. optB88-vdW is close kin to rev-vdW-DF2, so their agreement shows little. RPBE has no dispersion, so it binds large fragments too weakly, to the slab and to each other. A star marks what is adsorbed. Energies are electronic, with no zero-point energy unless they say so. PET-MAD ran with D3 dispersion. The slab is Ni72Si36, with its lowest 48 atoms held, in a cell of 1.57 nm² by 27.5 Å, with a dipole correction. Its k-mesh is 2×2 shifted for structures and 2×2 shifted for energies, which are extrapolated from a Gaussian smearing of 0.2 eV. Each energy had a search for lower electronic states. rev-vdW-DF2's also tested for a magnet, and the other methods have spin only where it found one. In a bond or a structure the slab's atoms are marked (s) and the layer's (l), and z is from the slab's highest atom under the layer alone. Atoms count as bonded within 1.22 times the sum of their covalent radii plus 0.1 Å, and hollows of different stacking aren't told apart. Wavenumbers are with the slab held still, so by the reduced mass the stretch of a bond to one of its atoms is too low, by up to about half where that atom is much the lighter. The layer is held still too, so the stretch of a heavy atom's bond to one of its light atoms can be several times too low. The layer's copies are spectators, and whatever the equation names is added to them. Every structure has that same count, which stay whole on the slab but are arranged anew, and its energy is taken against the layer alone, as its own search arranged it, which needn't be the lowest way. What is added can squeeze the spectators into the rest of a small cell, which can cost more than on a wide face at this coverage. Only a metal atom that is added, bare or in a complex, may bond to spectators, and not if one of its ligands is their like. Any other bond to one counts as another species, and so as another step. Whether such a layer would form, or last at a process's temperature, isn't tested here.", "the_layer_alone_in_rev-vdW-DF2": {"copies_by_their_bonds": {"C to 1 Ni and 1 Si": 4, "C to 1 Ni and 1 Si; H to 1 Ni": 2, "C to 1 Ni": 2, "C to 2 Ni; H to 1 Ni": 2}}, "known_errors": ["Against 9 binding energies of H, O and small molecules on Ru, Rh and Ir, derived from measurements, the mean absolute error was 0.33 eV (29% of the mean size) in rev-vdW-DF2, 0.49 (43%) in r²SCAN+rVV10, 0.33 (29%) in optB88-vdW and 0.29 (25%) in RPBE. In rev-vdW-DF2, all of them were too strong. RPBE's error is mostly that of NH₃ and two alkanes, which it binds too weakly or not at all. In rev-vdW-DF2, 7 differences between them of over 0.2 eV (0.61 on average) were 25% off, and 100% had the right sign. So rev-vdW-DF2 missed our pass mark (0.2 eV and 25%, with differences under 50% off and 85% right in sign). Trends between faces are barely tested. No measured case had a halogen, a precursor or a large ligand, or was on Mo or a compound.", "In all 26 whole reactions that were checked against tabulated enthalpies (of metal halides, carbonyls and RuO₄), all four methods put the way from the gaseous precursor to the film too far uphill, by a mean 1.6 to 1.9 eV a molecule (47% to 57% of the mean size). Their spread doesn't show this error, and how it's shared among the steps is unknown.", "That check is of clean faces. Among spectators only two values were checked, water's binding among O on Ru and CO's barrier to burning among O on Rh (with 0.44 of a layer, against the measured 0.5), and the mean absolute error was 0.18 eV (20% of the mean size) in rev-vdW-DF2, 0.33 (37%) in r²SCAN+rVV10, 0.18 (21%) in optB88-vdW and 0.27 (30%) in RPBE. These are too few for a pass.", "A lower arrangement may exist. A fragment that is no step's reactant has seldom had such a start.", "Of 161 random states and tops on covered faces, a search twice as long from another seed found one lower by over 0.1 eV for 29 (18%), by 1.12 eV at most, and only a higher one for 25. It found one for 1 of the 2 that had none.", "In 14 random cases with no spin in the narrower cells, VASP's r²SCAN+rVV10 gave the saddles' heights over their two ends within 0.008 eV of this program's on average (1.0% of their mean size), and 0.04 eV at worst."], "search": "The learned potential PET-MAD relaxed 56 starts, and then 32 changes to the lowest. The starts brought the free molecule down onto the layer or into a hole in it, or took its poses from the clean face, so a lower form may lie behind a barrier. Another learned potential relaxed the lowest again. DFT relaxed 5 of the proposed structures.", "reaction": "NiCp2(g) → NiCp2*", "its_energy_eV": {"covered": {"rev-vdW-DF2": -0.94, "r²SCAN+rVV10": -0.71, "optB88-vdW": -1.05, "RPBE": 0.56, "range": "1.61 eV, 198% of their mean size (0.34 eV without RPBE)", "signs": "differ, but only by RPBE's"}, "clean": {"rev-vdW-DF2": -1.74, "r²SCAN+rVV10": -1.61, "optB88-vdW": -1.68, "RPBE": -0.43}}, "rise_from_the_clean_face_eV": {"rev-vdW-DF2": 0.8, "r²SCAN+rVV10": 0.89, "optB88-vdW": 0.63, "RPBE": 0.99, "range": "0.36 eV, 44% of their mean size (0.26 eV without RPBE)", "signs": "agree"}, "in_rev-vdW-DF2": {"bonded": "C to 1 Ni (×2)", "bonded_on_the_clean_face": "C to 1 Ni (×3)", "bonds_to_the_slab_Å": {"C4–Ni(s)": [2.09], "C6–Ni(s)": [2.07]}, "own_bonds_Å": {"Ni1–C2": 2.06, "C2–C4": 1.47, "C4–C6": 1.44, "Ni1–C8": 2.07, "C6–C8": 1.47, "Ni1–C10": 1.95, "C2–C10": 1.43, "C8–C10": 1.43, "Ni1–C12": 2.09, "Ni1–C14": 2.09, "C12–C14": 1.44, "Ni1–C16": 2.08, "C14–C16": 1.42, "Ni1–C18": 2.12, "C16–C18": 1.45, "Ni1–C20": 2.18, "C12–C20": 1.43, "C18–C20": 1.42}, "bader_charge_e": 0.0, "bader_charges_e": {"Ni1": 0.59, "C2": -0.11, "C4": -0.12, "C6": -0.12, "C8": -0.11, "C10": -0.1, "C12": -0.12, "C14": -0.1, "C16": -0.11, "C18": -0.11, "C20": -0.09}, "work_function_eV": {"the_layer_alone": 4.21, "with_it": 3.89}, "wavenumbers_cm-1": "31 36 46 70 79 90 125 161 182 246 298 306 335 347 441 516 562 575 615 748 757 775 787 808 810 815 818 827 848 860 868 875 887 967 975 978 1005 1027 1032 1035 1039 1067 1108 1224 1242 1284 1295 1322 1331 1359 1385 1393 1425 3097 3101 3107 3124 3129 3131 3136 3142 3149 3159", "to_the_nearest_spectators_Å": ["H5–H(l) 1.97", "H5–H(l) 2.12", "H3–H(l) 2.53"], "structure_Å": "Ni1 0.00 0.00 4.38; C2 -1.17 -0.40 2.74; H3 -1.98 -1.13 2.79; C4 0.00 -0.54 1.86; H5 0.46 -1.51 1.69; C6 0.78 0.65 2.03; H7 1.87 0.66 1.99; C8 0.04 1.51 2.97; H9 0.34 2.53 3.24; C10 -1.24 0.95 3.22; H11 -2.10 1.44 3.67; C12 -0.12 -1.55 5.78; H13 -0.81 -2.38 5.71; C14 1.20 -1.50 5.21; H15 1.67 -2.29 4.63; C16 1.74 -0.23 5.50; H17 2.71 0.14 5.18; C18 0.78 0.50 6.29; H19 0.91 1.51 6.67; C20 -0.35 -0.33 6.50; H21 -1.25 -0.07 7.05; Ni(s) 0.08 0.54 0.08; H(l) 0.85 -3.44 1.62; H(l) 2.46 -1.65 2.38; H(l) -3.21 -3.15 1.90"}, "run_times": ["a search for a fragment's layers with the learned potential PET-MAD (204 atoms): 10,925 s on 16 vCPUs (AMD EPYC).", "anneals by molecular dynamics, and relaxations with a learned potential, and not DFT (148 atoms): 124 s on one shared H100.", "relaxations with a learned potential, and not DFT, 2 runs (148 to 169 atoms): 2 to 3 s each on one shared H100.", "rev-vdW-DF2 relaxation of a slab in our DFT code, 9 runs (148 to 169 atoms): 170 to 1,379 s each on 16 vCPUs (AMD EPYC, Intel Xeon).", "rev-vdW-DF2 single point on a slab in our DFT code, with a search for lower electronic states, 4 runs (148 to 169 atoms): 84 to 800 s each on 16 vCPUs (AMD EPYC).", "a search for a fragment's poses with the learned potential PET-MAD (129 atoms): 1,691 s on 16 vCPUs (AMD EPYC).", "a search for a fragment's poses among spectators with the learned potential PET-MAD, 2 runs (169 atoms): 628 to 984 s each on 16 vCPUs (AMD EPYC).", "r²SCAN+rVV10 single point on a slab in our DFT code, with a search for lower electronic states, 2 runs (148 to 169 atoms): 352 to 432 s each on 16 vCPUs (AMD EPYC).", "optB88-vdW single point on a slab in our DFT code, with a search for lower electronic states, 2 runs (148 to 169 atoms): 74 to 96 s each on 16 vCPUs (AMD EPYC).", "RPBE single point on a slab in our DFT code, with a search for lower electronic states, 2 runs (148 to 169 atoms): 87 to 91 s each on 16 vCPUs (AMD EPYC).", "rev-vdW-DF2 force constants of an adsorbate by finite differences in our DFT code, 4 runs (169 atoms): 1,066 to 1,659 s each on 16 vCPUs (AMD EPYC, Intel Xeon)."]}